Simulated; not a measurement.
{"formula": "TiV2Mo", "space_group": "P4/mmm", "property": "electric field gradients and quadrupole couplings", "method": {"name": "r²SCAN", "program": "dft", "known_error": "In our tests on 74 crystals, none a known magnet or with a U, 83 quadrupole couplings lay typically 10% from the measured ones, but small ones can be far off, and in four salts with nearly degenerate d orbitals Fe's Mössbauer splittings were mostly 1.6 to 3 times too large."}, "notes": ["The gradients are for atoms at rest. Vzz is the tensor's principal value of largest size. A coupling is the size of eQVzz/h, for the isotope's tabulated quadrupole moment Q (Stone, IAEA, INDC(NDS)-0833, 2021).", "The gradients are those of the magnetic state, whose order, uneven filling of the orbitals or slight distortion can give a site a gradient or an asymmetry that the structure's symmetry forbids. Where it makes a site's atoms differ, the largest is given. An NQR line leaves out the hyperfine field of that order, which would split it.", "The remaining notes are on the crystal's structure and ground state.", "r²SCAN can give a metal moments that are too large, or that the real one lacks, and can choose the wrong order."], "caution": "Some of these results are doubtful; see the notes after them.", "values": {"sites": {"Ti": {"Vzz_1e21_V_per_m2": -0.78, "asymmetry": 0.14, "isotope": "49Ti", "quadrupole_coupling_size_MHz": 4.66, "highest_NQR_line_MHz": 0.997}, "V": {"Vzz_1e21_V_per_m2": -0.2, "asymmetry": 0.79, "Vzz_axis": "at right angles to c", "isotope": "51V", "quadrupole_coupling_size_MHz": 0.256, "highest_NQR_line_MHz": 0.051}, "Mo": {"Vzz_1e21_V_per_m2": 1.07, "asymmetry": 0.55, "isotope": "95Mo", "quadrupole_coupling_size_MHz": 0.571, "highest_NQR_line_MHz": 0.163}}}, "structure": {"cell": {"a": 3.09, "c": 6.249}, "sites": [["Ti", "1a", 0, 0, 0], ["V", "2h", 0.5, 0.5, 0.2665], ["Mo", "1b", 0, 0, 0.5]], "relaxed_in": "r²SCAN", "starting_structure": "a calculated one from the Alexandria database"}, "ground_state": {"method": "r²SCAN", "program": "dft", "energy_above_hull_meV_per_atom": 52, "magnetic_order": "antiferromagnetic"}, "notes_on_the_results": {"notes": ["At V, a coarser mesh of k-points changes the gradient by 8%.", "By Löwdin's projections, V's d orbitals hold 3.95 electrons, and dxy + dx²−y² − (dxz + dyz)/2 − dz² is +0.01, with z along the axis of Vzz. These counts move charge from anions to cations, so they compare only between sites with like neighbours, and to about 0.03 electron. A positive imbalance makes Vzz more positive, but uneven p orbitals, which aren't counted, often outweigh it.", "At Ti and Mo, a coarser mesh of k-points may change the gradient by up to a quarter, or by 0.04 × 10²¹ V/m² where it is small.", "The remaining notes are on the crystal's structure and ground state.", "Another structure of this formula, one from Alexandria in space group P2_1/m, lies 24 meV per atom below the crystal."]}, "run_times": {"this_property": ["r²SCAN single point with electric field gradients, 2 runs (8 atoms, spin-polarised): 36 s (1,632 k-points) and 63 s (3,400 k-points) on 16 vCPUs (Intel Xeon).", "r²SCAN single point (8 atoms, 1,944 k-points, spin-polarised): 53 s on 16 vCPUs (Intel Xeon).", "Together these used 41 vCPU-minutes."]}}